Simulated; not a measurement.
{"formula": "CaAcCr2O8", "space_group": "I-4m2", "property": "relaxed structure and formation energy", "method": {"name": "r²SCAN+U (U = 1 eV on Cr)", "program": "dft", "known_error": "On oxides and halides with a U in our tests, it missed measured formation enthalpies by 0.03 eV per atom and volumes by 1% on average."}, "notes": ["A learned potential took the relaxation's first steps, and DFT finished it. No distortion of lower symmetry was looked for, except any that an order of spins or orbitals brings, so the crystal may be unstable against one.", "The values with spin–orbit coupling rest on a further run, with no atom moved and the spins started along c. All the others leave it out.", "The hull is built from a list of measured and predicted phases of these elements, in the same method. Most of those were relaxed by a learned potential and then loosely by DFT, which in a few left the potential's cell as it was.", "The energies of the metals with a U, and of O₂, F₂ and Cl₂, each have a shift that is fitted to measured formation enthalpies.", "A label such as Cr1 counts that element's sites, in the structure's order.", "The formation energy is relative to fcc Ca, Cr's fitted energy, fcc Ac and O₂'s fitted energy.", "Our list of phases has no other structure of this formula, so none was compared.", "Actinium has no stable isotope, so this crystal is radioactive.", "Its gap is called direct or indirect in the zone of the magnetic cell, which is twice as large as the crystal's primitive cell and folds its bands.", "r²SCAN+U can choose the wrong magnetic order, or give one to a crystal that really has none."], "caution": "Some of these results are doubtful; see the notes after them.", "values": {"formation_energy_eV_per_atom": -2.595, "energy_above_hull_meV_per_atom": 45, "band_gap_eV": 0.32, "gap_is_direct": false, "least_direct_gap_eV": 0.36, "density_g_per_cm3": 4.59, "volume_Å3_per_atom": 15.03, "magnetic_order": "antiferromagnetic", "kind_of_order_is_decided_in_this_method": true, "net_moment_μB_per_formula_unit": 0.0, "formation_energy_with_spin_orbit_eV_per_atom": -2.595, "band_gap_with_spin_orbit_eV": 0.32, "dimensions_of_bonding": 3, "is_polar": false, "nearest_neighbours_Å": {"Cr–O": 1.65, "Ac–O": 2.49, "Ca–O": 2.49}, "neighbours": {"Ca": "8 O (4 at 2.49 and 4 at 2.52 Å) [distorted CaO₈ triangular dodecahedron]", "Cr1": "4 O at 1.69 Å [CrO₄ tetrahedron, angles 99 to 115°]", "Cr2": "4 O at 1.65 Å [CrO₄ tetrahedron]", "Ac": "8 O (4 at 2.49 and 4 at 2.62 Å)", "O1": "1 Cr at 1.69 Å, 1 Ac at 2.49 Å and 1 Ca at 2.52 Å", "O2": "1 Cr at 1.65 Å, 1 Ca at 2.49 Å and 1 Ac at 2.62 Å"}, "shortest_distances_of_other_pairs_Å": {"Ca–Cr": 3.26, "Cr–Ac": 3.26}, "lowest_mixture_of_other_formulas": [{"formula": "AcCrO4", "space_group": "P2_1/c", "share_of_atoms": 0.5, "formation_energy_eV_per_atom": -2.825, "structure_is_by_analogy": true}, {"formula": "CaCrO4", "space_group": "I4_1/amd", "share_of_atoms": 0.5, "formation_energy_eV_per_atom": -2.456, "structure_is_from": "the Materials Project"}], "energy_above_that_mixture_meV_per_atom": 45}, "structure": {"cell": {"a": 7.439, "c": 6.52}, "sites": [["Ca", "2a", 0, 0, 0], ["Cr", "2b", 0, 0, 0.5], ["Cr", "2c", 0, 0.5, 0.25], ["Ac", "2d", 0, 0.5, 0.75], ["O", "8i", 0.1736, 0, 0.3322], ["O", "8i", 0.3237, 0, 0.9025]], "relaxed_in": "r²SCAN+U (U = 1 eV on Cr)", "before_relaxation": {"source": "a calculated one from the Alexandria database", "space_group": "I-4m2", "cell": {"a": 7.525, "c": 6.575}, "sites": [["Ca", "2a", 0, 0, 0], ["Cr", "2b", 0, 0, 0.5], ["Cr", "2c", 0, 0.5, 0.25], ["Ac", "2d", 0, 0.5, 0.75], ["O", "8i", 0.1749, 0, 0.3297], ["O", "8i", 0.3239, 0, 0.904]]}}, "notes_on_the_results": {"notes": ["Through its 8 O, Ca shares edges with 2 Cr and 4 Ac, and corners with 4 Cr. Through its 4 O, Cr1 shares edges with 2 Ca, and corners with 4 Ac. Through its 4 O, Cr2 shares edges with 2 Ac, and corners with 4 Ca. Through its 8 O, Ac shares edges with 4 Ca and 2 Cr, and corners with 4 Cr.", "Occupations of the d shells' natural orbitals, out of 1 for each spin, with U = 1 eV on Cr: Cr1, majority 0.92, 0.43 × 2, 0.40, 0.36 and minority 0.39 × 2, 0.35, 0.33, 0.27; Cr2, 0.45, 0.44, 0.43 × 2, 0.42 in both spins.", "The electrons with a U may settle in several states, and this is the lowest that a search found in this cell.", "In our tests on oxides of tetravalent or pentavalent Cr, so narrow a gap in r²SCAN with a U was typically a quarter of HSE06's. So it may be several times too narrow, though the only one that we could set against measurement was too wide."]}, "run_times": {"relaxation_and_ground_state": ["The learned potential PET-OMat, first guess at the structure, which DFT may not use (12 atoms): 8 s on 4 vCPUs (AMD EPYC).", "r²SCAN+U single point, 16 runs: from 31 s (12 atoms, 192 k-points, light settings) to 1.9 min (12 atoms, 192 k-points, spin-polarised, light settings) on 4 vCPUs (Intel Xeon), summing to 18 min.", "r²SCAN+U single point, 11 runs (spin-polarised): from 41 s (24 atoms, 96 k-points, light settings) to 3.0 min (48 atoms, 4×4×4 k-mesh, light settings) on 16 vCPUs (Intel Xeon), summing to 18 min.", "r²SCAN+U search for the lowest filling of the orbitals, 2 runs (spin-polarised, light settings): 44 s (24 atoms, 8 k-points) and 4.2 min (12 atoms, 3×3×3 k-mesh) on 4 vCPUs (Intel Xeon).", "r²SCAN+U relaxation, 4 runs: from 54 s (12 atoms, 6×6×6 k-mesh, 6 steps) to 3.6 min (24 atoms, 48 k-points, spin-polarised, 6 steps) on 16 vCPUs (Intel Xeon), summing to 8.8 min.", "r²SCAN+U single point with band energies, 4 runs (24 atoms, spin-polarised): from 53 s (36 k-points, bands at 12 k-points) to 1.9 min (256 k-points, bands at 6 k-points) on 16 vCPUs (Intel Xeon), summing to 6.2 min.", "r²SCAN+U+SOC single point with band energies (24 atoms, 36 k-points, bands at 12 k-points): 1.8 min on 16 vCPUs (AMD EPYC).", "Together these used 11 vCPU-hours."]}}